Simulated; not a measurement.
{"formula": "Y2SiI2", "space_group": "P-3m1", "property": "orbital make-up of the electronic states", "method": {"name": "r²SCAN+rVV10, with Löwdin's projections of the states", "program": "our DFT code", "known_error": "In our tests on 61 crystals, our DFT code and VASP agreed within 0.05 eV on a centre and 1 point on a share nine times in ten, but another choice of orbitals often changes a share by 10 to 60% of itself, and typically moves a centre by 0.1 eV, or by 0.3 for an early metal's d and 0.7 for a metal's p."}, "notes": ["Our DFT code projects the states on free atoms' orbitals, made orthogonal by Löwdin's method, and our own script averages over energy, so counts and shares are approximate.", "A shell's centre is the mean energy of the middle 80% of its filled states, over all its element's atoms, and its marks are the means around their 10% and 90% points. Its count includes its share of the bonds, so a formally empty shell has one too.", "Energies are from the valence-band top, and states are counted down to −17 eV. A shell may have gaps between its marks, so its centre is a mean and needn't be a level. Weight in a distant band can pull a mark far out, and the centre too.", "The shares of the highest filled and the lowest empty state are means over any states that are degenerate with them. Those within 0.3 eV can differ, since a flatter band nearby can outweigh that state.", "The rest of the states lies in shells that aren't named, such as most elements' outer s, or in no orbital, as between the atoms. Most metals' empty p shells aren't projected on, so their neighbours' counts and shares take in part of that weight.", "The d shell of Y is wide enough to take in part of the neighbours' states, so its weight in the filled states can be too high.", "These states are calculated without spin–orbit coupling, which would split I 5p."], "caution": "The crystal's structure or ground state is in some doubt; see the notes after the results.", "structure": {"cell": {"a": 4.203, "c": 10.602}, "sites": [["Y", "2d", "1/3", "2/3", 0.1464], ["Si", "1a", 0, 0, 0], ["I", "2d", "1/3", "2/3", 0.6644]], "relaxed_in": "r²SCAN+rVV10", "starting_structure": "a calculated one from the Alexandria database"}, "values": {"filled_shells": {"Y 4d": {"electrons_per_atom": 1.9, "centre_eV": -2.38, "lower_mark_eV": null, "upper_mark_eV": -0.5}, "Si 3p": {"electrons_per_atom": 3.4, "centre_eV": -1.14, "lower_mark_eV": -2.5, "upper_mark_eV": -0.4}, "I 5p": {"electrons_per_atom": 5.3, "centre_eV": -3.46, "lower_mark_eV": -4.4, "upper_mark_eV": -2.4}}, "shares_within_0.3_eV_of_the_valence_band_top_percent": {"Si 3p": 47, "Y 4d": 40, "I 5p": 11, "the rest": 1}, "shares_within_0.3_eV_of_the_conduction_band_bottom_percent": {"Y 4d": 88, "I 5p": 5, "Si 3p": 3, "the rest": 4}, "shares_of_the_highest_filled_state_percent": {"Si 3p": 47, "Y 4d": 35, "I 5p": 18, "the rest": 1}, "shares_of_the_lowest_empty_state_percent": {"Y 4d": 93, "I 5p": 3, "the rest": 4}}, "ground_state": {"method": "r²SCAN+rVV10", "program": "our DFT code", "energy_above_hull_meV_per_atom": 0, "magnetic_order": "none"}, "notes_on_the_results": {"notes": ["Part of Y 4d lies far down, among the s bands, which pull its lower mark down to −7.4 eV, so that isn't given as a value.", "The remaining notes are on the crystal's structure and ground state.", "In r²SCAN+rVV10, a gap as narrow as this crystal's is often half the real one, or less."]}, "run_times": {"this_property": ["Our DFT code, r²SCAN+rVV10 single point with density of states (5 atoms, 192 k-points, 1,350-point k-mesh for the density of states): 12 s on 16 vCPUs (Intel Xeon)."]}}